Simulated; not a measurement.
{"material": "amorphous SiO₂/largely crystalline HfO₂ with an oxide layer of 75% Pm and 25% W", "family": "dipole layers between amorphous silica and largely crystalline hafnia", "design": {"dopant": "W", "codopant": "Pm", "share": 75}, "added_cations_1e14_per_cm2": {"Pm": 5.44, "W": 1.81}, "method": "Learned potentials made this structure. NEP89 quenched the two films, and PET-MAD relaxed them, and then, with every mass set to 25 u, melted the middle of the stack at 5000 K, held it at 3200 K for 4.5 ps, cooled it to 1400 K in 9 ps and then to 100 K, and relaxed it. r²SCAN in our DFT code at 500 eV (PAW, Γ point, dipole correction) then relaxed it for up to 12 steps, towards 0.12 eV/Å. Atoms tagged 0 stayed where the potentials put them, and those tagged 2 moved as one body. The undoped stacks' and crystalline oxides' values were calculated beforehand in our DFT code, with the same PAW files. A threshold shift is the vacuum step of a blank, which is the same stack with a layer of HfO₂, less this stack's. The learned potential is poor for open 4f shells, so it melted La in place of Pm, and only the DFT relaxation tells the two apart. There Pm is trivalent, with its 4f electrons held in the core, so their levels are left out of the gap.", "check_against_measurements": "This method missed its check: for six elements, differences between mean shifts were 0.32 V off, where 0.25 was allowed and predicting no change gives 0.44. That supports a large change's direction, and not its size. The other quantities are unchecked. No measured shift was compared for Pm. No measured shift was compared for W.", "limits": "There is no silicon channel, gate metal or fixed charge, and the layer was put at the interface by hand. The potentials have no explicit long-range electrostatics. PET-MAD's energies favour large dipoles more than r²SCAN's do, so it probably exaggerates differences between layers. The slab's free faces can set its gap. The melt's height is fixed by an assumed volume for each oxide, which the added thickness mostly repeats.", "note": "This is one small glass. Its step scatters from glass to glass by 0.6 to 1.2 V, depending on the layer, so only the mean of many is a prediction. A state's shares are as our DFT code divides it among the atoms, and another division would give other shares.", "caution": "Some of these results are doubtful; see the notes after them.", "zero_of_the_shifts": "The blank only adds HfO₂ to HfO₂, which should shift nothing, yet its vacuum step lies 0.26 ± 0.05 V from that of the stack with no layer, for an unknown cause. So the zero of these shifts is unsure by about that much, and those from the blank were mostly more negative than the measured ones.", "threshold_shift_of_all_cells_V": {"mean": -0.418, "standard_error": 0.075, "cells": 128, "mean_from_the_stack_with_no_layer": -0.153}, "r2SCAN": {"vacuum_step_hafnia_less_silica_eV": -1.162, "slab_gap_eV": 3.629, "highest_filled_state_shares": {"O": 0.94, "Si": 0.0, "Hf": 0.02, "Pm": 0.04, "W": 0.0}, "lowest_empty_state_shares": {"O": 0.38, "Si": 0.0, "Hf": 0.06, "Pm": 0.06, "W": 0.5}, "threshold_shift_V": 0.414, "largest_force_left_eV_per_angstrom": 0.399, "dopants": {"Pm": {"effective_coordination_number": 4.94, "oxygen_bond_angstrom": 2.347, "share_of_its_oxygens_on_Si": 0.2, "share_of_its_oxygens_on_Hf": 0.56}, "W": {"effective_coordination_number": 4.67, "oxygen_bond_angstrom": 1.859, "share_of_its_oxygens_on_Si": 0.0, "share_of_its_oxygens_on_Hf": 0.45}}, "Si_O_Si_bridges": 44, "oxygens_on_one_Si": 8, "O_O_bonds": 0}, "structure_from_the_learned_potentials": {"cell_angstrom": [10.5, 10.5, 30.0], "elements": "O Si Si O Si Si O O O O O O O O Si Si O Si O O Si O Si O O O O O O O O O Si Si Si Si O Si O O O O O O O O O Si Si Si O O Si O Si Si Si O O Si O Si O O O O O O O O Si O O O O Hf O Hf Hf O O Hf O O Hf O O O O O O O O O Hf O O O O Hf Hf O Hf Hf Hf O O Hf O Hf O O Hf Hf Hf O Hf O Hf Hf O Hf O O O O O O O O O O O O Hf O O Hf O O Hf Hf O O Pm O O O O W O O O Pm O O Pm O O O Pm O Pm Pm W O O", "tags": "00111101010010011110101010000111100000111001111110000100010111100000100121211221211121122222111212121221122221222221121211111112212111122221121211111111111111111111111", "positions_angstrom": [[3.792, 8.636, 7.815], [7.759, 6.128, 6.082], [9.775, 1.248, 9.654], [5.492, 9.247, 12.444], [10.494, 8.783, 9.099], [2.119, 9.467, 11.212], [2.529, 9.743, 5.886], [4.22, 5.114, 9.996], [0.84, 8.974, 7.689], [9.67, 7.345, 9.235], [9.82, 1.981, 8.217], [0.315, 0.647, 6.197], [0.988, 8.596, 10.391], [5.934, 2.507, 5.791], [5.158, 8.145, 8.556], [5.866, 0.332, 12.006], [0.942, 8.569, 17.043], [3.19, 1.132, 9.242], [4.12, 3.908, 12.28], [5.305, 6.587, 8.174], [0.824, 1.299, 12.296], [7.894, 6.068, 7.693], [3.837, 5.335, 11.548], [7.062, 10.428, 5.746], [6.46, 3.078, 9.854], [6.581, 5.103, 5.634], [7.075, 1.338, 7.944], [5.059, 8.904, 5.508], [7.426, 7.683, 5.673], [5.107, 8.278, 10.13], [3.078, 8.373, 11.874], [6.19, 0.475, 10.397], [7.879, 3.523, 10.58], [0.003, 4.905, 6.221], [1.467, 10.311, 6.97], [2.9, 5.617, 6.015], [6.392, 8.9, 7.814], [5.436, 4.038, 6.099], [2.298, 5.739, 11.6], [4.82, 6.543, 12.133], [8.65, 2.079, 10.437], [0.161, 3.307, 6.068], [8.515, 2.015, 5.895], [7.807, 3.91, 12.115], [1.404, 10.262, 12.404], [0.549, 1.393, 10.65], [3.135, 2.402, 10.261], [0.758, 2.342, 19.903], [6.099, 1.597, 9.214], [7.073, 1.446, 6.325], [10.377, 5.223, 7.82], [4.625, 1.343, 8.523], [3.629, 8.592, 6.179], [8.716, 4.834, 9.862], [6.535, 8.962, 6.174], [9.963, 1.967, 6.597], [4.356, 5.309, 8.439], [2.115, 2.232, 12.643], [9.2, 5.596, 5.5], [3.508, 2.456, 11.867], [3.028, 10.32, 10.191], [4.654, 8.097, 11.665], [9.595, 10.122, 9.361], [1.372, 5.433, 5.547], [4.016, 4.548, 5.428], [2.956, 5.472, 7.64], [5.168, 4.098, 7.714], [2.117, 0.875, 8.044], [0.604, 4.517, 13.484], [3.246, 7.139, 5.607], [9.157, 5.873, 8.672], [6.03, 1.378, 18.764], [4.271, 7.458, 24.572], [6.011, 9.073, 19.005], [0.773, 10.272, 24.527], [6.0, 0.039, 20.423], [4.213, 9.221, 20.914], [0.773, 3.652, 23.037], [4.273, 8.904, 23.05], [7.743, 1.23, 20.562], [6.025, 5.067, 22.556], [2.566, 5.427, 20.289], [7.532, 6.509, 20.176], [6.336, 5.644, 15.665], [4.272, 3.651, 23.04], [2.409, 6.987, 18.928], [0.834, 9.184, 20.784], [6.024, 10.317, 22.566], [0.772, 5.018, 24.512], [7.77, 10.272, 24.527], [7.775, 5.019, 24.512], [2.523, 5.066, 22.556], [7.765, 3.971, 20.919], [4.289, 2.426, 17.178], [2.562, 0.106, 20.52], [7.77, 2.214, 24.568], [0.705, 6.339, 20.551], [7.77, 7.459, 24.571], [2.137, 1.847, 19.149], [6.021, 6.314, 24.142], [7.911, 8.195, 18.978], [4.27, 2.212, 24.57], [0.773, 8.906, 23.053], [1.609, 7.423, 15.493], [7.769, 2.731, 19.113], [2.523, 2.537, 22.755], [9.523, 7.791, 22.761], [7.772, 8.905, 23.051], [9.521, 10.318, 22.571], [5.992, 5.218, 20.519], [6.021, 7.791, 22.759], [2.522, 10.318, 22.568], [9.522, 6.312, 24.142], [9.521, 1.07, 24.151], [2.522, 6.314, 24.142], [7.474, 2.559, 17.113], [9.405, 5.434, 20.311], [0.772, 2.214, 24.567], [9.469, 0.146, 20.532], [6.022, 1.066, 24.149], [2.719, 9.606, 18.763], [0.7, 8.051, 19.011], [4.643, 7.177, 17.341], [4.264, 1.23, 20.572], [0.792, 3.807, 20.623], [10.123, 1.566, 13.266], [9.003, 4.334, 18.712], [9.521, 2.539, 22.757], [4.276, 10.27, 24.524], [7.807, 9.238, 20.915], [4.273, 5.018, 24.513], [1.71, 2.938, 15.803], [0.566, 7.528, 13.857], [0.778, 1.188, 21.071], [4.144, 8.059, 19.017], [9.523, 5.066, 22.555], [6.02, 2.538, 22.756], [7.771, 3.653, 23.038], [2.523, 7.792, 22.76], [4.251, 3.969, 20.945], [4.214, 2.75, 19.147], [2.522, 1.069, 24.15], [5.986, 4.01, 18.924], [0.772, 7.458, 24.571], [8.377, 5.506, 16.721], [7.086, 0.726, 12.905], [3.05, 8.806, 15.33], [4.722, 10.428, 16.711], [3.067, 4.381, 18.689], [0.781, 4.339, 15.245], [9.838, 1.894, 19.225], [0.242, 5.865, 16.262], [7.091, 0.113, 15.957], [8.102, 2.438, 13.889], [5.779, 2.381, 15.13], [7.56, 7.751, 17.107], [0.319, 6.362, 12.074], [4.44, 6.507, 20.339], [4.547, 1.279, 12.255], [9.485, 9.496, 18.906], [2.488, 0.105, 16.547], [9.549, 6.898, 18.779], [5.755, 8.389, 15.793], [4.435, 4.73, 16.312], [6.024, 1.394, 16.59], [2.493, 5.569, 15.277], [9.549, 3.764, 15.5]]}, "structure_after_r2SCAN": {"cell_angstrom": [10.5, 10.5, 30.0], "elements": "O Si Si O Si Si O O O O O O O O Si Si O Si O O Si O Si O O O O O O O O O Si Si Si Si O Si O O O O O O O O O Si Si Si O O Si O Si Si Si O O Si O Si O O O O O O O O Si O O O O Hf O Hf Hf O O Hf O O Hf O O O O O O O O O Hf O O O O Hf Hf O Hf Hf Hf O O Hf O Hf O O Hf Hf Hf O Hf O Hf Hf O Hf O O O O O O O O O O O O Hf O O Hf O O Hf Hf O O Pm O O O O W O O O Pm O O Pm O O O Pm O Pm Pm W O O", "tags": "00111101010010011110101010000111100000111001111110000100010111100000100121211221211121122222111212121221122221222221121211111112212111122221121211111111111111111111111", "positions_angstrom": [[3.792, 8.636, 7.815], [7.759, 6.128, 6.082], [9.755, 1.276, 9.662], [5.478, 9.325, 12.44], [10.51, 8.799, 9.096], [2.08, 9.48, 11.22], [2.529, 9.743, 5.886], [4.284, 5.056, 9.977], [0.84, 8.974, 7.689], [9.675, 7.352, 9.233], [9.82, 1.981, 8.217], [0.315, 0.647, 6.197], [1.028, 8.567, 10.341], [5.934, 2.507, 5.791], [5.158, 8.145, 8.556], [5.89, 0.425, 11.974], [0.407, 9.391, 16.157], [3.182, 1.146, 9.247], [3.883, 4.003, 12.25], [5.305, 6.587, 8.174], [0.743, 1.342, 12.308], [7.894, 6.068, 7.693], [3.739, 5.408, 11.447], [7.062, 10.428, 5.746], [6.445, 3.112, 9.84], [6.581, 5.103, 5.634], [7.075, 1.338, 7.944], [5.059, 8.904, 5.508], [7.426, 7.683, 5.673], [5.096, 8.329, 10.128], [3.087, 8.48, 11.939], [6.225, 0.493, 10.373], [7.856, 3.523, 10.603], [0.003, 4.905, 6.221], [1.467, 10.311, 6.97], [2.9, 5.617, 6.015], [6.392, 8.9, 7.814], [5.436, 4.038, 6.099], [2.261, 5.932, 11.261], [4.745, 6.574, 12.068], [8.586, 2.069, 10.401], [0.161, 3.307, 6.068], [8.515, 2.015, 5.895], [7.818, 3.889, 12.128], [1.257, 10.281, 12.337], [0.485, 1.533, 10.687], [3.06, 2.422, 10.252], [0.268, 3.393, 19.05], [6.101, 1.625, 9.206], [7.073, 1.446, 6.325], [10.377, 5.223, 7.82], [4.625, 1.343, 8.523], [3.629, 8.592, 6.179], [8.732, 4.861, 9.888], [6.535, 8.962, 6.174], [9.963, 1.967, 6.597], [4.356, 5.309, 8.439], [2.117, 2.14, 12.72], [9.2, 5.596, 5.5], [3.45, 2.497, 11.855], [2.98, 10.348, 10.201], [4.638, 8.14, 11.666], [9.633, 10.139, 9.395], [1.372, 5.433, 5.547], [4.016, 4.548, 5.428], [2.956, 5.472, 7.64], [5.168, 4.098, 7.714], [2.117, 0.875, 8.044], [0.566, 4.669, 13.072], [3.246, 7.139, 5.607], [9.157, 5.873, 8.672], [5.475, 2.446, 17.968], [3.772, 8.511, 23.708], [5.522, 10.138, 18.139], [0.274, 11.325, 23.664], [5.517, 1.094, 19.566], [3.71, 10.261, 20.053], [0.274, 4.705, 22.174], [3.774, 9.957, 22.186], [7.255, 2.289, 19.671], [5.526, 6.12, 21.692], [2.07, 6.46, 19.44], [7.031, 7.587, 19.368], [5.997, 6.87, 14.858], [3.773, 4.704, 22.176], [1.948, 7.997, 18.037], [0.359, 10.22, 19.954], [5.526, 11.37, 21.702], [0.273, 6.071, 23.649], [7.272, 11.324, 23.663], [7.276, 6.072, 23.649], [2.024, 6.119, 21.693], [7.248, 5.033, 20.058], [4.027, 3.628, 16.295], [2.052, 1.149, 19.648], [7.271, 3.267, 23.704], [0.224, 7.393, 19.695], [7.271, 8.512, 23.707], [1.686, 2.918, 18.369], [5.523, 7.367, 23.279], [7.442, 9.243, 18.122], [3.772, 3.265, 23.707], [0.274, 9.959, 22.189], [1.183, 7.95, 14.901], [7.258, 3.793, 18.206], [2.024, 3.59, 21.891], [9.024, 8.844, 21.897], [7.274, 9.958, 22.188], [9.022, 11.371, 21.707], [5.495, 6.298, 19.656], [5.523, 8.844, 21.896], [2.023, 11.371, 21.704], [9.023, 7.366, 23.279], [9.022, 2.123, 23.288], [2.023, 7.366, 23.279], [7.007, 3.57, 16.241], [8.891, 6.485, 19.462], [0.274, 3.267, 23.703], [8.971, 1.206, 19.665], [5.523, 2.12, 23.286], [2.178, 10.614, 17.884], [0.222, 9.054, 18.202], [4.483, 8.007, 16.838], [3.764, 2.254, 19.751], [0.291, 4.856, 19.773], [10.156, 1.586, 13.428], [8.447, 5.419, 17.842], [9.023, 3.592, 21.893], [3.778, 11.323, 23.66], [7.323, 10.309, 20.057], [3.775, 6.07, 23.649], [1.09, 3.386, 15.573], [0.205, 7.761, 13.237], [0.269, 2.237, 20.217], [3.657, 9.076, 18.262], [9.024, 6.119, 21.691], [5.522, 3.591, 21.892], [7.272, 4.706, 22.174], [2.024, 8.845, 21.896], [3.783, 4.98, 20.074], [3.704, 3.774, 18.311], [2.023, 2.122, 23.286], [5.489, 5.124, 18.032], [0.274, 8.511, 23.708], [8.061, 6.515, 15.849], [7.064, 0.811, 12.926], [2.754, 9.209, 14.839], [4.116, 11.465, 15.709], [2.596, 5.422, 17.85], [0.499, 4.869, 14.839], [9.353, 2.968, 18.355], [-0.053, 6.5, 15.81], [6.72, 0.992, 15.743], [8.056, 2.578, 13.984], [5.623, 2.94, 14.192], [7.302, 8.727, 16.261], [0.206, 6.352, 11.636], [3.892, 7.557, 19.622], [4.534, 1.333, 12.162], [9.04, 10.526, 18.064], [1.852, 0.66, 15.54], [9.059, 7.931, 17.983], [5.452, 9.25, 15.149], [4.237, 5.933, 15.816], [5.442, 2.296, 15.808], [2.146, 6.081, 14.802], [9.172, 4.582, 14.854]]}, "notes_on_the_results": {"known_limit": "Where our DFT code holds a lanthanide's 4f shell in the core, it uses pslibrary's PAW files with an added f projector. That projector was set by agreement with VASP, so a repeat in VASP isn't wholly independent. "}, "run_times": ["melt and quench of 2 cells with the learned potential PET-MAD, 64 runs (167 atoms): 3,200 to 5,192 s each on 4 vCPUs (AMD EPYC, Intel Xeon).", "r²SCAN relaxation in our DFT code, 128 runs (167 atoms): 168 to 844 s each on 16 vCPUs (AMD EPYC, Intel Xeon).", "HSE06 single point in our DFT code, 4 runs (167 atoms): 476 to 1,114 s each on 16 vCPUs (AMD EPYC, Intel Xeon)."]}